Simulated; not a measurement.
{"formula": "Fe3Co2Ir", "space_group": "Cmmm", "property": "magnetocrystalline anisotropy and orbital moments", "method": {"name": "r²SCAN with spin–orbit coupling, in the projected form, by second variation, summed by tetrahedra, without the spins' canting", "program": "dft", "known_error": "On 20 ferromagnetic metals in our tests, given their measured structures and orders, it had the measured easy direction for 16 and the anisotropy constant within a factor of two for 10, but another order can reverse its sign. r²SCAN has no unique form for spins that can tilt. On 60 random magnets with small cells, in the DFT code but with smearing, older PAW data and coarser k-meshes, the spin–orbit part in its multicollinear form, which we trust less, differed from the projected form's by a median of 21%, and had the other sign for 6."}, "notes": ["These values belong to the calculated collinear order, which may well not be the real one, and another order would have others.", "The anisotropy field is 2K/M, the magnetic hardness is √(K/μ₀M²), and the bound on the energy product is for a coercivity as large as that field.", "With so heavy an element, second variation can be a third off a self-consistent result.", "The anisotropy is for 0 K, and includes the dipolar energy. We haven't tested the orbital moments against measurements.", "An element's sites are numbered as they come in the structure.", "The remaining notes are on the crystal's structure and ground state.", "r²SCAN puts the magnetic metals Cr, Fe and Co too low in energy beside many of their compounds, so one that has been made can seem unstable, most of all where that element is among its competing phases.", "The magnetic orders were compared without spin–orbit coupling, which is strong on Ir, and can change which is lowest.", "r²SCAN can give a metal moments that are too large, or that the real one lacks, and can choose the wrong order."], "values": {"anisotropy_constant_MJ_per_m3": 1.5, "anisotropy_energy_meV_per_magnetic_atom": 0.14, "easy_axis": "a", "direction_is_clear_of_the_k_point_error": true, "anisotropy_field_T": 1.7, "magnetic_hardness_parameter": 0.62, "bound_on_the_energy_product_kJ_per_m3": 978, "spin_magnetisation_T": 2.22, "orbital_moments_μB": {"spins along a": {"Fe1": 0.086, "Fe2": 0.073, "Co1": 0.064, "Co2": 0.069, "Co3": 0.062, "Ir": 0.117}, "spins along c": {"Fe1": 0.076, "Fe2": 0.077, "Co1": 0.064, "Co2": 0.068, "Co3": 0.062, "Ir": 0.118}}}, "structure": {"cell": {"a": 4.103, "b": 12.302, "c": 5.819}, "sites": [["Fe", "4k", 0, 0, 0.2421], ["Fe", "8n", 0, 0.3367, 0.2369], ["Co", "2b", 0.5, 0, 0], ["Co", "2c", 0.5, 0, 0.5], ["Co", "4i", 0, 0.1665, 0], ["Ir", "4j", 0, 0.1667, 0.5]], "relaxed_in": "r²SCAN", "starting_structure": "a calculated one from the Alexandria database"}, "ground_state": {"method": "r²SCAN", "program": "dft", "energy_above_hull_meV_per_atom": 16, "magnetic_order": "ferromagnetic"}, "notes_on_the_results": {"notes": ["Spin–orbit coupling is added to the collinear state by second variation. In r²SCAN the spin moments within atomic spheres are Fe1 3.21, Fe2 3.19, Co1 1.99, Co2 2.03, Co3 2.01, Ir 0.87 μB. The magnetic atoms are taken to be those of Fe1, Fe2, Co1, Co2 and Co3.", "The easiest direction is a. Spins along c cost 0.138 meV per magnetic atom more, and along b, the hardest, 0.139. The barrier between the first two is K = 1.50 MJ/m³, to within about 0.05 from the k-points and how they are summed.", "In meV per magnetic atom, the energy along c less that along a is made of +0.132 from spin–orbit coupling in second variation with smearing, +0.003 from removing the smearing and +0.003 from the dipolar fields between the atoms (without a sample's shape). Half the change in each element's spin–orbit energy is Fe −0.023, Co +0.004, Ir +0.164. That splits what two elements cause together equally between them, and would add up to the first part if second order were exact.", "Orbital moments are means over a site's atoms, projected on orthogonalised (Löwdin) atomic orbitals, in second variation, and positive where parallel to the atom's spin.", "The dipolar part is summed over the spin density of the run without spin–orbit coupling. It leaves out each atom's field on itself, taking an atom to be all the points that lie nearest to it.", "In its projected form, r²SCAN sees the spin density only along the direction that is being tested, so a tilt of the spins away from that direction has no exchange field. Symmetry lets the spins cant when they lie along some of these directions. The projected form leaves out the energy of that canting, which can exceed the whole anisotropy, and reverse its sign.", "The finest k-mesh has 8,748 points. The directions' energies are summed on it by tetrahedra, which have no smearing but converge more slowly with the k-mesh. The density, the spin and orbital moments and the elements' shares have a Gaussian smearing of 0.1 eV. The PAW data and the cutoff, of 627 eV, are the defaults of the DFT code."]}, "run_times": {"this_property": ["r²SCAN single point (12 atoms, 324 k-points, spin-polarised): 44 s on 8 vCPUs (Intel Xeon).", "NumPy and SciPy, dipolar sum over the spin density: 7 s on 8 vCPUs (Intel Xeon).", "r²SCAN single point with force-theorem magnetic anisotropy, continued from the converged state, 2 runs (12 atoms, 324 k-points, spin-polarised): 6.7 min (2,592-point k-mesh for the non-self-consistent bands) and 25 min (8,748-point k-mesh for the non-self-consistent bands) on 8 vCPUs (Intel Xeon).", "Together these used 4.3 vCPU-hours."]}}